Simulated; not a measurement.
{"formula": "TaOSCl7", "space_group": "Pnma", "property": "relaxed structure and formation energy", "method": {"name": "r²SCAN+rVV10", "program": "dft", "known_error": "On crystals of molecules or chains in our tests, it missed measured formation enthalpies by 0.07 eV per atom and volumes by 3% on average. Its competing phases and elements may have used any of our builds. Put on one zero, their energies agreed within 0.13 meV per atom in nine of ten, but about one magnetic run in fifty ended in another state."}, "notes": ["A learned potential took the relaxation's first steps, and DFT finished it. No distortion of lower symmetry was looked for, except any that an order of spins or orbitals brings, so the crystal may be unstable against one.", "The values with spin–orbit coupling rest on a further run, with no atom moved. All the others leave it out.", "The hull is built from a list of measured and predicted phases of these elements, in the same method. Most of those were relaxed by a learned potential and then loosely by DFT, which in a few left the potential's cell as it was.", "In our tests the cohesive energies of 22 transition metals missed by 0.4 eV per atom on average, and a compound carries its elements' errors in proportion.", "The cohesive energy is relative to free atoms, and not to free molecules.", "A label such as Cl1 counts that element's sites, in the structure's order.", "The formation energy is relative to bcc Ta, O₂ molecules, orthorhombic S₈ and Cl₂ molecules.", "Our list of phases has no other structure of this formula, so none was compared.", "In a crystal of molecules, the gap in r²SCAN+rVV10 was typically 35 to 45% narrower than by G₀W₀ in our tests."], "caution": "Some of these results are doubtful; see the notes after them.", "values": {"formation_energy_eV_per_atom": -1.283, "energy_above_hull_meV_per_atom": 0, "cohesive_energy_eV_per_atom": 3.63, "band_gap_eV": 3.04, "gap_is_direct": false, "least_direct_gap_eV": 3.08, "density_g_per_cm3": 3.12, "volume_Å3_per_atom": 25.39, "magnetic_order": "none", "formation_energy_with_spin_orbit_eV_per_atom": -1.281, "band_gap_with_spin_orbit_eV": 3.0, "least_direct_gap_with_spin_orbit_eV": 3.04, "dimensions_of_bonding": 0, "is_polar": false, "nearest_neighbours_Å": {"O–S": 1.48, "S–Cl": 2.05, "Ta–O": 2.24, "Ta–Cl": 2.25}, "neighbours": {"Ta": "1 O at 2.24 Å and 5 Cl at 2.25 to 2.35 Å [TaOCl₅ octahedron, angles 82 to 97°]", "O": "1 S at 1.48 Å and 1 Ta at 2.24 Å (S–O–Ta 147°)", "S": "1 O at 1.48 Å and 2 Cl at 2.05 Å", "Cl1, Cl2, Cl3 and Cl5": "1 Ta at 2.25 to 2.35 Å", "Cl4": "1 S at 2.05 Å"}, "lowest_mixture_of_other_formulas": [{"formula": "TaCl5", "space_group": "C2/m", "share_of_atoms": 0.6, "formation_energy_eV_per_atom": -1.654, "structure_is_from": "the Materials Project"}, {"formula": "SOCl2", "space_group": "P2_1/c", "share_of_atoms": 0.4, "formation_energy_eV_per_atom": -0.704, "structure_is_from": "the Materials Project"}], "energy_above_that_mixture_meV_per_atom": -9}, "structure": {"cell": {"a": 15.883, "b": 9.022, "c": 7.087}, "sites": [["Ta", "4c", 0.1329, 0.25, -0.0056], ["O", "4c", 0.2506, 0.25, 0.1698], ["S", "4c", 0.3436, 0.25, 0.1732], ["Cl", "4c", 0.0127, 0.25, 0.8261], ["Cl", "4c", 0.0698, 0.25, 0.295], ["Cl", "4c", 0.2212, 0.25, 0.7363], ["Cl", "8d", 0.1195, 0.575, 0.5086], ["Cl", "8d", 0.1462, 0.5068, 0.0168]], "relaxed_in": "r²SCAN+rVV10", "before_relaxation": {"source": "a measured one from the Crystallography Open Database", "space_group": "Pnma", "cell": {"a": 16.932, "b": 9.13, "c": 7.124}, "sites": [["Ta", "4c", 0.1346, 0.25, 0.0002], ["O", "4c", 0.2521, 0.25, 0.1739], ["S", "4c", 0.3447, 0.25, 0.1736], ["Cl", "4c", 0.0142, 0.25, 0.8381], ["Cl", "4c", 0.0741, 0.25, 0.2988], ["Cl", "4c", 0.22, 0.25, 0.7408], ["Cl", "8d", 0.1178, 0.5805, 0.5126], ["Cl", "8d", 0.1478, 0.5023, 0.0213]]}}, "measured": ["Measured at an unlisted temperature: a = 16.932 Å, b = 9.130 Å and c = 7.124 Å (Calderazzo et al., Zeitschrift für anorganische und allgemeine Chemie 627, 180, 2001; COD 1535812). The relaxed volume is 7.8% smaller. In the measured cell, the relaxed fractional coordinates put every atom within 0.09 Å of its measured place. One S atom's nearest O in the measured crystal lies at 1.57 Å, and in the relaxed one those two lie 1.48 Å apart. Either the calculation or the measurement may be at fault, since published coordinates are often much less sure than the cell."], "notes_on_the_results": {"notes": ["Its volume ends 8% smaller and its cell's a ends 6% shorter than in the measured structure from which it began. The calculation leaves out thermal and zero-point expansion.", "Through its 1 O and 5 Cl, Ta shares a corner with 1 S. Through its 1 O and 2 Cl, S shares a corner with 1 Ta.", "The strongest bonds, judged by their lengths, form separate TaOSCl₇ groups, and the shortest contact between those is S–Cl at 3.28 Å.", "The relaxed crystal is itself among the listed phases, one from the Materials Project, and the Materials Project or the COD lists a sample in its space group.", "No moments survive from a start with parallel spins.", "The band gap is indirect, from Γ to a point near k = (0, 0, 0.39). The least direct gap lies at a point near k = (0, 0, 0.33). Here k is in the reciprocal axes of the conventional cell."]}, "run_times": {"relaxation_and_ground_state": ["The learned potential PET-MAD, first guess at the structure, which DFT may not use (40 atoms): 16 s on 4 vCPUs (AMD EPYC).", "r²SCAN+rVV10 single point (40 atoms, 12 k-points, spin-polarised): 34 s on 16 vCPUs (Intel Xeon).", "r²SCAN+rVV10 single point (40 atoms, 8 k-points): 49 s on 4 vCPUs (Intel Xeon).", "r²SCAN+rVV10 relaxation, 2 runs (40 atoms): 51 s (40 k-points, 2 steps) and 65 s (12 k-points, 10 steps) on 16 vCPUs (Intel Xeon).", "r²SCAN+rVV10 single point with band energies, 2 runs (40 atoms, 12 k-points): 10 s (bands at 12 k-points) and 37 s (bands at 39 k-points) on 16 vCPUs.", "r²SCAN+rVV10+SOC single point with band energies (40 atoms, 8 k-points, bands at 16 k-points): 58 s on 16 vCPUs (Intel Xeon).", "Together these used 72 vCPU-minutes."]}}